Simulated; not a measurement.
{"formula": "Fr2PbO3", "space_group": "Cmcm", "property": "relaxed structure and formation energy", "method": {"name": "r²SCAN", "program": "dft", "known_error": "On oxides and halides in our tests, it missed measured formation enthalpies by 0.07 eV per atom and volumes by 1% on average."}, "notes": ["A learned potential took the relaxation's first steps, and DFT finished it. No distortion of lower symmetry was looked for, except any that an order of spins or orbitals brings, so the crystal may be unstable against one.", "The values with spin–orbit coupling rest on a further run, with no atom moved. All the others leave it out. In our tests on four compounds of Pb, formation energies lay 0.12 eV per atom below measured enthalpies on average without the coupling, and 0.03 below with it.", "The hull is built from a list of measured and predicted phases of these elements, in the same method. Most of those were relaxed by a learned potential and then loosely by DFT, which in a few left the potential's cell as it was.", "A label such as O1 counts that element's sites, in the structure's order.", "The formation energy is relative to bcc Fr (a calculated form, as the solid has never been made), fcc Pb and O₂ molecules.", "Nearly all the compounds of Fr from which the hull is built are copies of like elements' compounds, so a missing competing phase is likelier than usual.", "Francium has no stable isotope, so this crystal is radioactive.", "The gap in r²SCAN is typically 20 to 30% too narrow, by our tests."], "values": {"formation_energy_eV_per_atom": -1.288, "energy_above_hull_meV_per_atom": 0, "band_gap_eV": 1.82, "gap_is_direct": true, "least_direct_gap_eV": 1.82, "density_g_per_cm3": 8.17, "volume_Å3_per_atom": 23.77, "magnetic_order": "none", "formation_energy_with_spin_orbit_eV_per_atom": -1.257, "band_gap_with_spin_orbit_eV": 1.82, "least_direct_gap_with_spin_orbit_eV": 1.82, "dimensions_of_bonding": 3, "is_polar": false, "nearest_neighbours_Å": {"Pb–O": 2.05, "Fr–O": 3.09}, "neighbours": {"Fr": "7 O at 3.09 to 3.61 Å [1 more O at 4.22 Å]", "Pb": "5 O (1 at 2.05 and 4 at 2.20 Å) [PbO₅ square pyramid]", "O1": "1 Pb at 2.05 Å and 6 Fr (2 at 3.09 and 4 at 3.61 Å)", "O2": "2 Pb at 2.20 Å (100° apart) and 4 Fr (2 at 3.17 and 2 at 3.24 Å)"}, "shortest_distances_of_other_pairs_Å": {"Pb–Pb": 3.37, "Fr–Fr": 3.8, "Fr–Pb": 3.95}, "lowest_mixture_of_other_formulas": [{"formula": "Fr4PbO4", "space_group": "P2_1/c", "share_of_atoms": 0.682, "formation_energy_eV_per_atom": -1.279, "structure_is_by_analogy": true}, {"formula": "FrPb4O8", "space_group": "C2/m", "share_of_atoms": 0.295, "formation_energy_eV_per_atom": -1.109, "structure_is_by_analogy": true}, {"formula": "FrO2", "space_group": "I4/mmm", "share_of_atoms": 0.023, "formation_energy_eV_per_atom": -0.891, "structure_is_by_analogy": true}], "energy_above_that_mixture_meV_per_atom": -67}, "structure": {"cell": {"a": 11.652, "b": 7.987, "c": 6.129}, "sites": [["Fr", "8g", 0.1632, 0.148, 0.25], ["Pb", "4c", 0, 0.5873, 0.25], ["O", "4c", 0, 0.8433, 0.25], ["O", "8e", 0.3789, 0, 0]], "relaxed_in": "r²SCAN", "before_relaxation": {"source": "a guess, made by putting other elements into another crystal's structure, with its cell estimated from like compounds, by learned potentials and a fit to DFT's volumes", "space_group": "Cmcm", "cell": {"a": 11.638, "b": 8.006, "c": 6.221}, "sites": [["Fr", "8g", 0.1629, 0.1462, 0.25], ["Pb", "4c", 0, 0.5894, 0.25], ["O", "4c", 0, 0.8503, 0.25], ["O", "8e", 0.3759, 0, 0]]}}, "notes_on_the_results": {"notes": ["Through its 5 O, Pb shares edges with 2 Pb. That count leaves out Fr.", "No other structure of this formula was found to lie lower.", "The relaxed crystal is itself among the listed phases, one built by analogy with a form of Cs₂PbO₃.", "No moments survive from a start with parallel spins.", "The band gap is direct, at Γ. The valence bands are as high at a point near k = (0.22, 0, 0), to within 0.01 eV. Here k is in the reciprocal axes of the conventional cell."]}, "run_times": {"relaxation_and_ground_state": ["The learned potential PET-MAD, first guess at the structure, which DFT may not use (12 atoms): 17 s on 4 vCPUs (AMD EPYC).", "r²SCAN single point, 3 runs (12 atoms): from 15 s (24 k-points) to 55 s (36 k-points, spin-polarised) on 4 vCPUs (Intel Xeon), summing to 1.8 min.", "r²SCAN relaxation (12 atoms, 36 k-points, 7 steps): 1.8 min on 4 vCPUs (Intel Xeon).", "r²SCAN single point with band energies, 2 runs (12 atoms, 36 k-points): 23 s (bands at 11 k-points) and 47 s (bands at 54 k-points) on 4 vCPUs (Intel Xeon).", "r²SCAN+SOC single point with band energies (12 atoms, 24 k-points, bands at 12 k-points): 45 s on 16 vCPUs (Intel Xeon).", "Together these used 32 vCPU-minutes."]}}